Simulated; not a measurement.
{"formula": "Cs2CrCl5·4H2O", "space_group": "C2/c", "property": "magnetic ground state among collinear orders", "method": {"name": "r²SCAN+U (U = 1 eV on Cr)", "program": "dft", "known_error": "On oxides and halides with a U in our tests, it told rightly whether a magnet has a net moment or is an antiferromagnet in 158 of 184, missed measured ordered moments by 0.3 μB on average, and gave an order to 10 of 11 that really have none. Its competing phases and elements may have used any of our builds. Put on one zero, their energies agreed within 0.13 meV per atom in nine of ten, but about one magnetic run in fifty ended in another state."}, "notes": ["The moments are spins alone, and a site's is that within a sphere whose radius is about 0.4 of its atom's shortest bond.", "In our tests on five chlorides and bromides, the gap in r²SCAN with a U was up to 1.5 eV too narrow."], "caution": "Some of these results are doubtful; see the notes after them.", "values": {"magnetic_order": "ferromagnetic", "kind_of_order_is_decided_in_this_method": false, "net_moment_μB_per_formula_unit": 3.0, "magnetisation_T": 0.096, "site_moments_μB": {"Cr": 2.47}}, "structure": {"cell": {"a": 19.385, "b": 6.084, "c": 14.065, "beta": 118.74}, "sites": [["Cs", "8f", 0.2019, 0.4888, 0.3276], ["Cr", "4a", 0, 0, 0], ["O", "8f", 0.0305, 0.2891, 0.4648], ["O", "8f", 0.0644, 0.1521, 0.9423], ["H", "8f", 0.0139, 0.3265, 0.389], ["H", "8f", 0.0349, 0.233, 0.8741], ["H", "8f", 0.0853, 0.3417, 0.5073], ["H", "8f", 0.1055, 0.2554, 0.992], ["Cl", "4e", 0, 0.5115, 0.25], ["Cl", "8f", 0.1084, 0.0093, 0.6713], ["Cl", "8f", 0.1909, 0.4908, 0.0698]], "relaxed_in": "r²SCAN+U (U = 1 eV on Cr)", "starting_structure": "a measured one from the Crystallography Open Database"}, "ground_state": {"method": "r²SCAN+U", "program": "dft", "energy_above_hull_meV_per_atom": 0}, "notes_on_the_results": {"notes": ["The lowest orders that were compared lie within 1 meV per magnetic atom of each other, so in this method the crystal would order only below about 10 K, if at all, unless other pairs of spins couple more strongly.", "The magnetic order is undecided, since the lowest states are too close to rank with confidence. One of them has opposed spins and no net moment, and the values are for another.", "This is the lowest state found from nine collinear starts. The gap depends on the order: in r²SCAN+U and on the same k-points, another state, with opposed spins and no net moment, has a gap that is 0.08 eV wider."]}}